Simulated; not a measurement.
{"formula": "Bi5Cu2O12", "space_group": "C2/m", "property": "relaxed structure and formation energy", "method": {"name": "r²SCAN", "program": "dft", "known_error": "On oxides and halides in our tests, it missed measured formation enthalpies by 0.07 eV per atom and volumes by 1% on average. Its competing phases and elements may have used any of our builds. Put on one zero, their energies agreed within 0.13 meV per atom in nine of ten, but about one magnetic run in fifty ended in another state."}, "notes": ["The values with spin–orbit coupling rest on a further run, with no atom moved and the spins started along c. All the others leave it out. In our tests on four compounds of Pb, formation energies lay 0.12 eV per atom below measured enthalpies on average without the coupling, and 0.03 below with it.", "The hull is built from a list of measured and predicted phases of these elements, in the same method. Most of those were relaxed by a learned potential and then loosely by DFT, which in a few left the potential's cell as it was.", "In our tests the cohesive energies of 22 transition metals missed by 0.4 eV per atom on average, and a compound carries its elements' errors in proportion.", "Without spin–orbit coupling, which lowers free atoms of Tl, Pb, Bi and Po, the cohesive energy is too high.", "The states at the Fermi level are averaged over about 0.1 eV.", "A label such as Bi1 counts that element's sites, in the structure's order.", "The formation energy is relative to rhombohedral Bi, fcc Cu and O₂ molecules.", "Our list of phases has no other structure of this formula, so none was compared.", "r²SCAN binds monovalent Cu in oxides too weakly against divalent Cu and the metal, by about 0.1 eV for each Cu atom in our test against measurement. So it makes Cu₂O unstable against CuO and Cu, though the real one is stable.", "Without a U, r²SCAN can turn an insulating oxide or halide with moments into a metal.", "r²SCAN can give a metal moments that are too large, or that the real one lacks, and can choose the wrong order."], "structure": {"cell": {"a": 12.518, "b": 6.038, "c": 7.056, "beta": 107.5}, "sites": [["Bi", "2a", 0, 0, 0], ["Bi", "4i", 0.3139, 0, 0.6587], ["Bi", "4i", 0.3161, 0, 0.1503], ["Cu", "4h", 0, 0.2401, 0.5], ["O", "4i", 0.0011, 0, 0.6924], ["O", "4i", 0.5007, 0, 0.6856], ["O", "8j", 0.1314, 0.2384, 0.0696], ["O", "8j", 0.1645, 0.2676, 0.5869]], "relaxed_in": "r²SCAN", "before_relaxation": {"source": "a calculated one from the Alexandria database", "space_group": "C2/m", "cell": {"a": 12.532, "b": 6.06, "c": 7.248, "beta": 106.81}, "sites": [["Bi", "2a", 0, 0, 0], ["Bi", "4i", 0.3113, 0, 0.6601], ["Bi", "4i", 0.3149, 0, 0.1515], ["Cu", "4h", 0, 0.2396, 0.5], ["O", "4i", 0.0085, 0, 0.6963], ["O", "4i", 0.4982, 0, 0.6835], ["O", "8j", 0.1448, 0.2494, 0.0805], ["O", "8j", 0.1611, 0.2563, 0.5719]]}}, "values": {"formation_energy_eV_per_atom": -0.956, "energy_above_hull_meV_per_atom": 84, "cohesive_energy_eV_per_atom": 3.76, "band_gap_eV": 0.0, "states_at_fermi_level_per_eV_per_atom": 0.22, "unenhanced_sommerfeld_coefficient_mJ_per_K2_per_mol_of_atoms": 0.51, "density_g_per_cm3": 8.91, "volume_Å3_per_atom": 13.38, "magnetic_order": "ferromagnetic", "kind_of_order_is_decided_in_this_method": true, "net_moment_μB_per_formula_unit": 5.0, "formation_energy_with_spin_orbit_eV_per_atom": -0.827, "band_gap_with_spin_orbit_eV": 0.0, "states_at_fermi_level_with_spin_orbit_per_eV_per_atom": 0.22, "dimensions_of_bonding": 3, "is_polar": false, "nearest_neighbours_Å": {"Cu–O": 1.97, "Bi–O": 2.13}, "neighbours": {"Bi1": "6 O (4 at 2.13 and 2 at 2.17 Å) [BiO₆ octahedron, angles 85 to 95°]", "Bi2": "7 O at 2.29 to 2.42 Å", "Bi3": "7 O at 2.24 to 2.64 Å", "Cu": "6 O (2 at 1.97, 2 at 1.98 and 2 at 2.04 Å) [CuO₆ octahedron, angles 80 to 97°]", "O1": "2 Cu at 1.98 Å and 1 Bi at 2.17 Å", "O2": "2 Cu at 2.04 Å and 2 Bi at 2.24 and 2.29 Å", "O3": "4 Bi (1 at 2.13 and 3 at 2.42 to 2.64 Å)", "O4": "1 Cu at 1.97 Å and 3 Bi (1 at 2.28, 1 at 2.31 and 1 at 2.41 Å)"}, "shortest_distances_of_other_pairs_Å": {"Cu–Cu": 2.9, "Bi–Cu": 3.23, "Bi–Bi": 3.46}, "lowest_mixture_of_other_formulas": [{"formula": "BiO2", "space_group": "C2/c", "share_of_atoms": 0.632, "formation_energy_eV_per_atom": -1.1, "structure_is_from": "the Materials Project"}, {"formula": "BiCu2O4", "space_group": "I4_1/a", "share_of_atoms": 0.368, "formation_energy_eV_per_atom": -0.937, "structure_is_from": "our own calculations"}], "energy_above_that_mixture_meV_per_atom": 84}, "notes_on_the_results": {"notes": ["DFT reaches this structure both by itself and after a learned potential has taken the relaxation's first steps. No distortion of lower symmetry was looked for, except any that an order of spins or orbitals brings, so the crystal may be unstable against one.", "Through its 6 O, Bi1 shares edges with 2 Bi, and corners with 8 Bi (Bi–O–Bi 129 to 130°) and 4 Cu. Through its 7 O, Bi2 shares edges with 6 Bi and 2 Cu, and corners with 3 Bi and 2 Cu. Through its 7 O, Bi3 shares edges with 7 Bi and 2 Cu, and corners with 3 Bi. Through its 6 O, Cu shares edges with 4 Bi and 2 Cu, and corners with 4 Bi.", "It has no gap, as the valence and conduction bands overlap, by at least 0.34 eV.", "With spin–orbit coupling it has no gap, as the valence and conduction bands, of both spins together, overlap by at least 0.34 eV. Without it there is none, as they overlap by at least 0.34 eV. The two overlaps come from different k-points, so a change in them needn't all be the coupling's."]}, "run_times": {"relaxation_and_ground_state": ["The learned potential PET-MAD, first guess at the structure, which DFT may not use (19 atoms): 15 s on 4 vCPUs (AMD EPYC).", "r²SCAN single point, 7 runs (spin-polarised): from 16 s (19 atoms, 144 k-points, light settings) to 90 s (19 atoms, 384 k-points) on 4 vCPUs, summing to 4.8 min.", "r²SCAN single point, 8 runs: from 8 s (19 atoms, 120 k-points, light settings) to 2.1 min (38 atoms, 192 k-points, spin-polarised) on 16 vCPUs (AMD EPYC), summing to 7.1 min.", "r²SCAN single point, 8 runs (spin-polarised): from 3 s (38 atoms, 64 k-points, light settings) to 5 s (38 atoms, 192 k-points) on one H100 GPU, summing to 30 s.", "r²SCAN relaxation, 3 runs (spin-polarised): from 5 s (19 atoms, 144 k-points, 9 steps) to 8 s (38 atoms, 90 k-points, 7 steps) on one H100 GPU, summing to 21 s.", "r²SCAN relaxation, 3 runs (spin-polarised): from 15 s (19 atoms, 60 k-points, 9 steps) to 77 s (38 atoms, 90 k-points, 6 steps) on 16 vCPUs (AMD EPYC), summing to 2.2 min.", "r²SCAN single point (19 atoms, 120 k-points, spin-polarised, light settings): 22 s on 16 vCPUs (AMD EPYC).", "r²SCAN single point with band energies, 5 runs (19 atoms, 384 k-points, spin-polarised): from 21 s (bands at 17 k-points) to 45 s (bands at 296 k-points) on 16 vCPUs (AMD EPYC), summing to 2.3 min.", "r²SCAN single point with density of states (19 atoms, 75 k-points, 600-point k-mesh for the density of states, spin-polarised): 24 s on 16 vCPUs (AMD EPYC).", "r²SCAN+SOC single point with density of states (19 atoms, 75 k-points, 600-point k-mesh for the density of states): 26 s on one H100 GPU.", "r²SCAN+SOC single point with band energies (19 atoms, 75 k-points, bands at 19 k-points): 14 s on one H100 GPU.", "Together these used 3.6 vCPU-hours and 91 s of an H100."]}}